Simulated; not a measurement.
{"title": "Mg dissolved in W₂C", "series": ["Guests in W₂C, between the sites", "Guests in W₂C, on the W site", "Mg in conducting carbides, between the sites", "Mg in conducting carbides, on a metal's site"], "method": "Plane-wave PAW DFT in our DFT code, in a neutral periodic cell of the ideal crystal, of fixed size, at 0 K, with no zero-point energy or spin–orbit coupling. The learned potential PET-OMat-S 1.0 proposed starting structures, and gives none of the values. r²SCAN relaxed them with quicker settings: a 2×2×2 k-mesh, a smearing of 0.2 eV, coarser grids, larger cores for a host's late metals, and plane waves that fade out around 390 eV. r²SCAN's energies are single points at those structures, on a 6×6×6 mesh (interpolated from a coarser one) with that cutoff at 390 eV and a search for lower electronic and magnetic states, and are extrapolated from a smearing of 0.1 eV to none. PBEsol, RPBE and optB86b-vdW gave single points on the coarse mesh, with spin only where r²SCAN has moments and with those structures stretched to each one's own lattice, and take r²SCAN's correction for the mesh.", "definitions": "A solution energy is that of putting one guest atom in the crystal, and is positive where that costs energy. The guest comes from hexagonal close-packed Mg. A removed host atom goes to a reservoir at either of two limits. Each is where the host meets that pure element (body-centred cubic W; diamond) or, if that comes first, where the other element's vacancies cost nothing. Each method has its own limits, which are named as in r²SCAN. These are outer bounds, which ignore antisites, the host's other compounds and any that the guest would form. A relaxation volume is by how much the defect would swell the crystal at a fixed shape (which the bulk modulus also assumes), from the cell's pressure. The strain energy is roughly what that swelling would take off the solution energy, and hasn't been taken off. A route's highest saddle includes the making of any vacancy, and so is its activation energy in equilibrium, along its easiest direction. Routes and sites that aren't listed aren't compared, and may be lower.", "known_errors": "These solution energies haven't been checked against measurements. Interstitials' barriers in compounds haven't been checked against measurements. In compounds, activation energies were on average 51% off the measured ones, and 9 of 10 were too high. That misses our mark for the values. In tests, a final mesh 1.6 times as dense moved 9 solution energies by 0.03 eV on average (0.9% of their size, and 0.06 eV at most). Cells of twice the size moved 15 solution energies by 0.05 eV on average (1.4% of their size, and 0.19 eV at most). VASP in our DFT code's place moved 9 solution energies by 0.01 eV on average (0.3% of their size, and 0.03 eV at most).", "host": {"name": "W₂C", "structure": "ε-Fe₂N type, a hexagonal metal with half its octahedral holes filled", "space_group": "P-31m (162)", "r²SCAN lattice constants, Å": [5.226, 5.226, 4.745], "r²SCAN bulk modulus, GPa": 352, "supercell": "108 sites, at least 11.48 Å from their images", "formation energy, eV per atom": {"r²SCAN": -0.03, "PBEsol": -0.08, "RPBE": -0.05, "optB86b-vdW": -0.07}, "r²SCAN mean Bader charges, e": {"W": 0.89, "C": -1.78}, "r²SCAN chemical potentials, in eV from the pure elements'": {"W-rich": {"W": 0.0, "C": -0.08}, "C-rich": {"W": -0.04, "C": 0.0}}}, "sites": {"on the W site": {"solution energy, eV": {"against pure W": {"r²SCAN": -0.01, "PBEsol": 0.32, "RPBE": 0.2, "optB86b-vdW": 0.19}, "W-rich": {"r²SCAN": -0.01, "PBEsol": 0.3, "RPBE": 0.17, "optB86b-vdW": 0.17}, "C-rich": {"r²SCAN": -0.05, "PBEsol": 0.2, "RPBE": 0.12, "optB86b-vdW": 0.09}}, "agreement": "r²SCAN, PBEsol, RPBE and optB86b-vdW put its value against pure W from -0.01 to 0.32 eV, and differ on its sign.", "in r²SCAN": {"guest's nearest atoms' distances, Å": {"C": [2.14, 2.16, 2.16]}, "guest's Bader charge, e": 1.66, "guest's Bader volume, Å³": 4.7, "guest's moment, μB": 0.0, "relaxation volume, Å³": 1.0, "those distances in the perfect crystal, Å": {"C": [2.1, 2.12, 2.12]}, "guest's distance from the site, Å": 0.08, "largest move of a host atom, Å": 0.09, "strain energy of the fixed cell, eV": 0.0, "atoms around the guest (x y z from it, Å)": "C -0.91 -1.58 1.11; C 1.75 -0.04 -1.26; C -0.91 1.49 -1.26; W 0.81 -1.55 2.29; W -1.75 -0.07 2.29; W 0.89 1.54 2.35; W 0.85 1.48 -2.43; W 2.61 1.45 -0.06; W -0.06 2.99 -0.06; W 0.91 -1.52 -2.49; W -1.77 0.03 -2.49; W 2.64 -1.55 -0.09; W -2.66 1.51 -0.09; W -0.01 -3.10 -0.01; W -2.68 -1.56 -0.01"}}, "added, as an interstitial": {"solution energy, eV": {"r²SCAN": 5.66, "PBEsol": 5.68, "RPBE": 5.73, "optB86b-vdW": 5.42}, "agreement": "r²SCAN, PBEsol, RPBE and optB86b-vdW put it from 5.42 to 5.73 eV, a spread of 5% of r²SCAN's value.", "in r²SCAN": {"form": "The guest lies off the sites, 1.73 Å from the nearest.", "guest's nearest atoms' distances, Å": {"C": [2.25, 2.29, 2.47, 2.48], "W": [2.39, 2.46, 2.46, 2.61, 2.61, 2.66]}, "guest's Bader charge, e": 1.56, "guest's Bader volume, Å³": 4.4, "guest's moment, μB": 0.0, "relaxation volume, Å³": 12.7, "atoms around the guest (x y z from it, Å)": "C 0.22 0.38 -2.21; C 0.21 0.37 2.25; W -0.88 -1.52 -1.62; W -1.88 0.54 1.49; W 1.41 -1.35 1.49; C 0.25 -2.46 0.01; C -2.26 -1.01 0.01; W -0.72 2.14 -1.33; W 2.21 0.45 -1.33; W 1.16 2.01 1.29; C 2.87 -1.08 -0.01; C -2.37 1.95 -0.01; W -1.47 -2.55 1.18; C 2.84 1.92 0.01; C 0.24 3.42 0.01; W 1.96 -2.57 -1.17; W -3.21 0.41 -1.17", "strain energy of the fixed cell, eV": 0.13}}}, "compared": {"W-rich": {"lowest of these sites": {"r²SCAN": "W site", "PBEsol": "W site", "RPBE": "W site", "optB86b-vdW": "W site"}, "each route's highest saddle over the guest on its lowest site, eV": {"as an interstitial": {"r²SCAN": 6.88, "PBEsol": 6.59, "RPBE": 6.66, "optB86b-vdW": 6.45}, "by W vacancies": {"r²SCAN": 4.54, "PBEsol": 5.04, "RPBE": 4.5, "optB86b-vdW": 4.73}}, "lowest of these routes": {"r²SCAN": "by W vacancies", "PBEsol": "by W vacancies", "RPBE": "by W vacancies", "optB86b-vdW": "by W vacancies"}}, "C-rich": {"lowest of these sites": {"r²SCAN": "W site", "PBEsol": "W site", "RPBE": "W site", "optB86b-vdW": "W site"}, "each route's highest saddle over the guest on its lowest site, eV": {"as an interstitial": {"r²SCAN": 6.92, "PBEsol": 6.69, "RPBE": 6.72, "optB86b-vdW": 6.53}, "by W vacancies": {"r²SCAN": 4.49, "PBEsol": 4.94, "RPBE": 4.45, "optB86b-vdW": 4.65}}, "lowest of these routes": {"r²SCAN": "by W vacancies", "PBEsol": "by W vacancies", "RPBE": "by W vacancies", "optB86b-vdW": "by W vacancies"}}}, "run_times": ["r²SCAN relaxation of the perfect supercell, in our DFT code (108 atoms): 67 s on 16 vCPUs (AMD EPYC).", "r²SCAN single points at the full cutoff, on the fine mesh with a search for lower electronic states, and on the coarse mesh, in our DFT code (108 atoms): 390 s on 32 vCPUs (AMD EPYC).", "single points in PBEsol, RPBE, optB86b-vdW, in our DFT code (108 atoms): 149 s on 8 vCPUs (AMD EPYC).", "relaxations of a reference crystal or molecule in each functional, in our DFT code, 8 runs (1 to 9 atoms): 4 to 70 s each on 8 vCPUs (AMD EPYC).", "a search for single sites' forms with the learned potential PET-OMat-S 1.0, which only proposes structures (108 atoms): 59 s on 4 vCPUs (AMD EPYC).", "r²SCAN relaxations of one site, in our DFT code (108 atoms): 107 s on 8 vCPUs (AMD EPYC 9755).", "r²SCAN single points at the full cutoff, on the fine mesh with a search for lower electronic states, and on the coarse mesh, in our DFT code, 4 runs (108 to 109 atoms): 30 to 34 s each on one H100.", "single points in PBEsol, RPBE, optB86b-vdW, in our DFT code, 2 runs (108 to 109 atoms): 12 to 22 s each on one H100.", "a search for forms and paths with the learned potential PET-OMat-S 1.0, which only proposes structures (109 atoms): 1,950 s on 8 vCPUs (AMD EPYC).", "a stretch of the search for the lowest path, which is many r²SCAN relaxations and elastic bands, in our DFT code (109 atoms): 246 s on one H100."]}